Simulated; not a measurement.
{"formula": "RbNaSr2Br6", "space_group": "R3", "property": "band gap", "method": {"name": "HSE06, without phonons or spin–orbit coupling, but for the values that name the coupling", "program": "dft"}, "notes": ["The change that spin–orbit coupling makes to the gap is from HSE06 made self-consistent with it."], "values": {"band_gap_eV": 5.67, "gap_type": "direct", "valence_top_at": "Γ", "conduction_bottom_at": "Γ", "least_direct_gap_eV": 5.67, "band_gap_with_spin_orbit_eV": 5.52, "least_direct_gap_with_spin_orbit_eV": 5.52}, "structure": {"cell": {"a": 7.854, "c": 20.543}, "sites": [["Rb", "3a", 0, 0, 0], ["Na", "3a", 0, 0, 0.4795], ["Sr", "3a", 0, 0, 0.2787], ["Sr", "3a", 0, 0, 0.7889], ["Br", "9b", 0.0022, 0.3159, 0.8769], ["Br", "9b", 0.0241, 0.6111, 0.0461]], "relaxed_in": "r²SCAN+rVV10", "starting_structure": "a calculated one from the Alexandria database"}, "ground_state": {"method": "r²SCAN+rVV10", "program": "dft", "energy_above_hull_meV_per_atom": 72, "band_gap_eV": 5.05, "magnetic_order": "none"}, "notes_on_the_results": {"on_the_method": {"known_error": "In our tests on ten ionic halides to which it gave 4 to 6 eV, HSE06 was 1.1 to 2.6 eV narrower than the measured band gap."}}, "run_times": {"this_property": ["HSE06 single point with band energies (10 atoms, 16 k-points, bands at 3 k-points): 14 s on 16 vCPUs (AMD EPYC).", "r²SCAN+SOC single point with band energies (10 atoms, 16 k-points, with a search for the band edges over many further k-points): 11 s on 16 vCPUs (Intel Xeon).", "HSE06+SOC single point (10 atoms, 16 k-points): 54 s on 16 vCPUs (Intel Xeon).", "r²SCAN single point, 2 runs (10 atoms): 4 s (3×3×3 k-mesh) and 9 s (5×5×5 k-mesh) on 4 vCPUs (AMD EPYC).", "r²SCAN single point with band energies, 2 runs (10 atoms, 3×3×3 k-mesh): 9 s (bands at 23 k-points) and 13 s (bands at 53 k-points) on 4 vCPUs (AMD EPYC).", "Together these used 23 vCPU-minutes."]}}